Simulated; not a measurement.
{"formula": "In7AlAs8", "space_group": "F-43m", "property": "point defect", "of": {"defect": "Sn on In's site", "site": ["In", "4a", 0, 0, 0]}, "method": {"name": "DD-RSH-CAM supercell at one k-point, with the atoms held where r²SCAN+rVV10 left them after a search in PBEsol, and corrected for its size", "program": "VASP 6.6.1, with our DFT code for the band gap and the permittivities, and pydefect 0.10.1 for the correction", "known_error": "Seventeen donors' levels were 0.19 eV from measured ones on average, but the six deeper than 0.1 eV were 0.4 off and the worst 1.7."}, "notes": ["Those differ slightly, which adds to the error of any difference between the runs, and can by itself fail a check.", "A shallow level's depth isn't the hybrid's own, since the model takes its mass and permittivity from the study in r²SCAN."], "caution": "Some of these results are doubtful; see the notes after them.", "values": {"host_band_gap_eV": 0.78, "stable_charges": [1, 0], "transition_levels": [{"charges": "+1/0", "above_valence_band_eV": 0.78, "below_conduction_band_eV": 0.0, "kind": "shallow donor"}]}, "structure": {"cell": {"a": 12.055}, "sites": [["In", "4a", 0, 0, 0], ["In", "24g", 0.0007, 0.25, 0.25], ["Al", "4b", 0.5, 0.5, 0.5], ["As", "16e", 0.3804, 0.3804, 0.3804], ["As", "16e", 0.875, 0.875, 0.875]], "relaxed_in": "r²SCAN+rVV10", "starting_structure": "an ordered model of a disordered alloy, made by putting other elements into a structure from the Materials Project or the Crystallography Open Database and relaxing it with the learned potential PET-OMat"}, "ground_state": {"method": "r²SCAN+rVV10", "program": "our DFT code", "energy_above_hull_meV_per_atom": 8, "magnetic_order": "none"}, "notes_on_the_results": {"notes": ["Charges from +1 to −1 were calculated, in a supercell of 64 atoms whose images lie 12.1 Å apart. There, at one mean-value k-point, away from Γ, VASP relaxed eight defect structures with PBEsol, and then, with r²SCAN+rVV10, the best at each charge that the defect held. A relaxation stops, often at its first step in the second functional, once it is predicted to gain under 4 meV more in the first or 8 meV in the second, and that gain is counted. One that runs out of steps may have up to 50 meV left. The size correction (after Kumagai and Oba) uses a static permittivity of 13.7, from our DFT code's perturbation theory with r²SCAN. That functional gives this crystal a direct gap of only 0.43 eV, so the permittivity is a rough one, from a coarse k-mesh that avoids the points of high symmetry. Of two sites it is on the one that is lowest at a charge of +1, by 0.08 eV in PBEsol. Its other charges were started only there, and on another site its levels may differ.", "VASP then ran DD-RSH-CAM on two of the defect's structures and on the perfect cell, with the atoms held. Those are the states that were stable in r²SCAN or might become so, and the hybrid hasn't tested any other charge. The valence-band top is the perfect cell's highest level, moved by r²SCAN's step from its k-point to the true top, and the gap of 0.8 eV is DD-RSH-CAM's by our DFT code. DD-RSH-CAM's share of exact exchange falls from 100% at short range to 8% at long range, which is the inverse of the crystal's electronic permittivity, and is half way between at 0.4 Å.", "As the Fermi level rises through the gap, the defect's charge goes from +1 to 0. (+1/0) is shallow: no deeper state of its electron was found, and a hydrogen-like model with a calculated band mass of 0.059 free-electron masses binds it by under 0.01 eV. No negative state was found to be stable in the gap.", "Counting from the valence-band top, the study from r²SCAN+rVV10's energies, in HSE06's gap of 0.7 eV, has (+1/0) shallow, under 0.01 eV from the conduction-band bottom by a hydrogen-like model.", "At a charge of +1, it has 4 As at 2.61 Å, where In had 4 As at 2.61 Å.", "In DD-RSH-CAM some of the charge is in a band at a charge of 0, so that state is left out.", "These further numbers aren't settled. A state at a charge of 0 isn't counted, since some of the charge is in a band. If it is counted, then by DD-RSH-CAM's own states, at +1 and 0, (+1/0) lies 0.75 eV inside the conduction band. The energy of so spread an electron depends on the cell. At its one k-point, the perfect crystal's lowest empty level lies 1.05 eV above the conduction-band bottom, and the electron gains up to 0.13 eV by exchange with itself.", "A DX centre isn't ruled out, since the search has missed that deep state of charge −1 in other such donors. With so narrow a gap in r²SCAN the bands are far from parabolic, so the band mass is rough, and so is a shallow level's depth. Only the nearest neighbours are listed, so longer bonds may be left out.", "The remaining notes are on the crystal's structure and ground state.", "In r²SCAN+rVV10, a gap as narrow as this crystal's is often half the real one, or less."]}, "run_times": {"this_property": ["Our DFT code, r²SCAN DFPT permittivity and Born charges with their ground state (16 atoms, 5×5×5 k-mesh, 5×5×5 k-mesh for the density and further k-points of its own for the field's response): 87 s on 16 vCPUs (AMD EPYC).", "Our DFT code, RPA@r²SCAN dielectric matrix at one q-point with its ground state (16 atoms, 1 k-point, 1,827 empty bands, 150 eV screening cutoff): 40 s on 16 vCPUs (AMD EPYC).", "Our DFT code, DD-RSH-CAM single point (16 atoms, 4×4×4 k-mesh): 1.8 min on 16 vCPUs (AMD EPYC).", "Our DFT code, r²SCAN single point, 2 runs (16 atoms): 6 s (3×3×3 k-mesh) and 12 s (5×5×5 k-mesh) on 4 vCPUs (AMD EPYC).", "Our DFT code, r²SCAN single point with band energies (16 atoms, 4×4×4 k-mesh, bands at 32 k-points): 15 s on 16 vCPUs (AMD EPYC).", "Our DFT code, r²SCAN single point with band energies, 2 runs (16 atoms, 4×4×4 k-mesh): 10 s (bands at 2 k-points) and 15 s (bands at 4 k-points) on 4 vCPUs (AMD EPYC).", "Our DFT code, HSE06 single point (16 atoms, 4×4×4 k-mesh): 91 s on 16 vCPUs (AMD EPYC).", "Our DFT code, r²SCAN DFPT permittivity and Born charges with their ground state (16 atoms, 3×3×3 k-mesh): 1.9 min on 16 vCPUs (AMD EPYC).", "Our DFT code, r²SCAN DFPT Γ-point phonons with their ground state (16 atoms, 3×3×3 k-mesh): 11 min on 16 vCPUs (AMD EPYC).", "pydefect, finite-size charge corrections, 8 runs: 2 to 3 s each on 4 vCPUs (AMD EPYC), summing to 22 s.", "Its runs, timed or not, include those on the perfect crystal, and the semilocal search for the defect's structures."]}}